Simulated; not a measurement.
{"formula": "Ca4PtO6", "space_group": "R-3c", "property": "dielectric response", "method": {"name": "r²SCAN perturbation theory, at 0 K", "program": "dft", "known_error": "In our tests against measurements, in r²SCAN, electronic permittivities under 5, in transition metals' compounds, were typically 10% off (4 crystals), and static ones under 20 were 4% off (85, mostly measured at room temperature)."}, "notes": ["The indices and the reflectance, at normal incidence, hold well below the gap and above the vibrations, and the polarisability is by Clausius and Mossotti's relation. A single permittivity is a mean over directions, and the single index and the reflectance follow from the mean electronic permittivity. The principal indices are listed lowest first, and the birefringence is their spread.", "Tensors have x along a and y in the plane of a and b, and a Born tensor is that of the atom at its site's listed position, with a row for each direction of the field. An element's sites are numbered in the structure's order.", "The listed frequencies are harmonic, at Γ and transverse, with each degenerate set given once. Stability away from Γ wasn't calculated.", "The values leave out spin–orbit coupling.", "The remaining notes are on the crystal's structure and ground state.", "In our tests on compounds of Rh, Ir, Pd, Pt or Au with oxygen or a halogen, the gap in r²SCAN was typically 30 to 50% narrower than HSE06's, which may itself be too wide."], "structure": {"cell": {"a": 9.317, "c": 11.209}, "sites": [["Ca", "6a", 0, 0, 0.25], ["Ca", "18e", 0.3635, 0, 0.25], ["Pt", "6b", 0, 0, 0], ["O", "36f", 0.0334, 0.1923, 0.3951]], "relaxed_in": "r²SCAN", "starting_structure": "a measured one from the Crystallography Open Database"}, "values": {"static_permittivity": 15.1, "electronic_permittivity": 4.33, "ionic_permittivity": 10.8, "refractive_index": 2.08, "principal_refractive_indices": [2.058, 2.058, 2.126], "birefringence": 0.068, "reflectance_below_the_gap": 0.123, "electronic_polarisability_Å3_per_formula_unit": 17.6, "static_permittivity_tensor": [[15.5, 0, 0], [0, 15.5, 0], [0, 0, 14.3]], "electronic_permittivity_tensor": [[4.24, 0, 0], [0, 4.24, 0], [0, 0, 4.52]], "born_charges_e": [{"site": "Ca1", "mean": 2.32, "tensor": [[1.62, 0, 0], [0, 1.62, 0], [0, 0, 3.7]]}, {"site": "Ca2", "mean": 2.6, "tensor": [[2.54, 0, 0], [0, 2.86, 0.44], [0, 0.32, 2.39]]}, {"site": "Pt", "mean": 2.02, "tensor": [[1.98, -0.11, 0], [0.11, 1.98, 0], [0, 0, 2.1]]}, {"site": "O", "mean": -2.02, "tensor": [[-1.61, 0.4, -0.27], [0.33, -2.29, 0.67], [-0.32, 0.65, -2.16]]}], "infrared_active_frequencies_cm-1": [123, 148, 158, 174, 176, 239, 261, 263, 303, 310, 341, 377, 406, 416, 504, 515, 564], "permittivity_that_each_adds": [0.42, 3.18, 1.49, 0.79, 0.23, 1.6, 0.0, 0.0, 0.3, 0.19, 0.13, 0.02, 0.96, 0.21, 0.4, 0.55, 0.34], "other_optical_frequencies_cm-1": [113, 151, 154, 157, 167, 185, 213, 216, 219, 237, 248, 286, 307, 312, 329, 357, 373, 417, 432, 470, 550, 597, 611, 618, 628], "highest_polar_longitudinal_frequency_cm-1": 647}, "ground_state": {"method": "r²SCAN", "program": "dft", "energy_above_hull_meV_per_atom": 5, "magnetic_order": "none"}, "notes_on_the_results": {"notes": ["Of the 10.8 that the ions add to the mean permittivity, 3.18 comes from the vibration at 148 cm⁻¹ (kinetic energy 72% Ca, 17% Pt and 11% O), 1.60 from that at 239 cm⁻¹ (90% Ca) and 1.49 from that at 158 cm⁻¹ (70% Ca and 22% Pt). The lowest vibration that adds 0.1 or more is at 123 cm⁻¹ (74% Pt and 20% O), and adds 0.42. The polar vibrations' mean frequency, weighted by what each adds and taken over inverse squares, is 186 cm⁻¹.", "The lowest optical vibration's kinetic energy is 70% Ca and 30% O, and the highest one's 100% O.", "The structure's symmetry forbids piezoelectricity."]}, "run_times": {"this_property": ["r²SCAN DFPT Γ-point phonons, permittivity and Born charges with their ground state (22 atoms, 54 k-points, 54-point k-mesh for the density and further k-points of its own for the field's response): 52 s on 16 vCPUs (AMD EPYC)."]}}